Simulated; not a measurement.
{"formula": "TiTeO3F2", "space_group": "P2_1/m", "property": "spin–orbit splittings at the band edges", "method": {"name": "r²SCAN with spin–orbit coupling", "program": "dft", "known_error": "In our tests on 11 semiconductors with no atom heavier than tellurium, r²SCAN's split-off energies were typically 5% under the measured ones (in Carrier and Wei, arXiv:cond-mat/0403409), while its gaps are usually too narrow, and its spin splittings have had only one test against measurement (Sakano et al., arXiv:1205.3005)."}, "notes": ["The bands, and so the gap, were made self-consistent with spin–orbit coupling, with no atom moved.", "The crystal has an inversion, which with time reversal keeps every level twofold, so no band's spins are split.", "Coordinates of k are in the reciprocal axes of the conventional cell.", "The remaining notes are on the crystal's structure and ground state.", "In a wide-gap oxide of Ti, V, Nb, Ta, Mo or W, the gap in r²SCAN+rVV10 is typically 0 to 15% below the measured edge of absorption, by our tests."], "caution": "The crystal's structure or ground state is in some doubt; see the notes after the results.", "values": {"r²SCAN_gap_without_the_coupling_eV": 3.35, "r²SCAN_gap_with_the_coupling_eV": 3.34, "valence_top_at": "near k = (0.29, 0, −0.62)", "conduction_bottom_at": "Γ", "valence_spin_splitting_meV": 0, "valence_spin_splitting_coefficient_α_eV_Å": 0, "conduction_spin_splitting_meV": 0, "conduction_spin_splitting_coefficient_α_eV_Å": 0}, "structure": {"cell": {"a": 6.505, "b": 7.378, "c": 8.6, "beta": 111.72}, "sites": [["Ti", "4f", 0.1169, 0.0115, 0.2442], ["Te", "2e", 0.3661, 0.25, 0.7663], ["Te", "2e", 0.5958, 0.25, 0.2319], ["O", "2e", 0.057, 0.25, 0.2542], ["O", "2e", 0.5528, 0.25, 0.998], ["O", "4f", 0.1782, 0.0609, 0.7775], ["O", "4f", 0.3983, 0.0593, 0.221], ["F", "2a", 0, 0, 0], ["F", "2e", 0.8114, 0.25, 0.7774], ["F", "4f", 0.2388, 0.5268, 0.4698]], "relaxed_in": "r²SCAN+rVV10", "starting_structure": "a calculated one from the Materials Project"}, "ground_state": {"method": "r²SCAN+rVV10", "program": "dft", "energy_above_hull_meV_per_atom": 0, "magnetic_order": "none"}, "notes_on_the_results": {"notes": ["Without the coupling, neither edge is a threefold level that lies clear of the other bands, so no split-off energy is given.", "The remaining notes are on the crystal's structure and ground state.", "The crystal's relaxation moved far from the starting structure.", "The crystal's relaxation began in space group P2_1/c with 56 atoms in the primitive cell, and ended within 0.03 Å of the higher symmetry of space group P2_1/m."]}, "run_times": {"this_property": ["r²SCAN single point (28 atoms, 24 k-points): 11 s on 4 vCPUs (AMD EPYC).", "r²SCAN single point (28 atoms, 120 k-points): 14 s on 16 vCPUs (AMD EPYC).", "r²SCAN single point with band energies, 3 runs (28 atoms, 24 k-points): from 9 s (bands at 37 k-points) to 15 s (bands at 85 k-points) on 16 vCPUs (AMD EPYC), summing to 38 s.", "r²SCAN+SOC single point with band energies (28 atoms, 24 k-points, with a search for the band edges over many further k-points): 30 s on 16 vCPUs (AMD EPYC).", "Together these used 23 vCPU-minutes."]}}